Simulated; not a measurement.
{"series": "Ir through graphene with a single C vacancy, under biaxial tension", "what_changes": "the strain", "about": "These values are gathered from the members' own records, and the series may have further members that aren't given here. A pair of members is compared in the methods that have both. The methods disagree on it if two put it in opposite orders, each by more than any stated margin, and it's otherwise too close to tell if one is within that margin. Signs are counted likewise. A percentage is null where the mean size is within the margin. Agreement between methods doesn't show that they're right.", "quantities": [{"quantity": "the barrier for one neutral atom to pass through, from where it lands on the upper face (0 where it falls into the opening; a low one can hide a deep trap, as it leaves out the energy to get away), in eV", "methods_and_checks": ["Plane-wave PAW DFT in our DFT code, on a neutral, free-standing sheet. r²SCAN+rVV10 (in TaS₂ and NbS₂, rev-vdW-DF2) relaxed the minima and paths, which the learned potential PET-MAD-S 1.6 proposed, and the other functionals are single points at its structures. The barriers are unchecked, as we found no measured one for a metal's passage through a known opening. Against related measurements, mostly on supported sheets or bulk crystals, r²SCAN+rVV10 missed two of our marks. Taking a top under the free atom's energy plus 0.3 eV as passable, it gave 4 of 5 reported outcomes (3 of them inferred with DFT's help), but not the only one that was blocked, Au at bilayer silica. For K on graphene it gave a binding 46% (0.46 eV) stronger, and a height just over 7% lower, than those on graphite, against marks of 25% and 7%. It met our marks on 6 bond lengths in graphene's holes (1.2% off on average; 4 are EXAFS fits of N-doped carbon powders) and on adatoms' sites and magnetism (5 of 6 right, but not Co's site). The search can miss a lower path or minimum. A second one, with other random starts and twice the effort, moved 5 of 58 random cases' barriers by over 0.1 eV: one down by 0.4 eV (53%), and four up by 8 to 14%. Another learned potential led DFT to a barrier over 0.1 eV lower in 2 of 27 (by 4 to 5%), and to such a deeper minimum in 1 of 28 (by 7% of its binding). Cells about twice as large moved 10 barriers by 0.05 eV on average (1.5% of their mean, but 45% of the smallest), and their binding energies by up to 7%, though the cases that depend most on the k-mesh weren't among them. In 4 cases VASP, on the same structures, differed by up to 0.02 eV in the barrier (at most 8%) and up to 0.13 eV in the binding energy (29% of that one)."], "members": [{"member": "0%", "note": "In r²SCAN+rVV10 the opening holds the atom 8.2 eV more tightly than the perfect sheet does, so getting away costs more than passing.", "r²SCAN+rVV10": 3.51, "HSE06+rVV10": 3.71, "rev-vdW-DF2": 3.44, "RPBE": 3.64}, {"member": "2%", "note": "In r²SCAN+rVV10 the opening holds the atom 8.5 eV more tightly than the perfect sheet does, so getting away costs more than passing. The program couldn't confirm that the top is a first-order saddle.", "r²SCAN+rVV10": 2.51, "HSE06+rVV10": 2.6, "rev-vdW-DF2": 2.58, "RPBE": 2.91}, {"member": "4%", "note": "In r²SCAN+rVV10 the opening holds the atom 8.7 eV more tightly than the perfect sheet does, so getting away costs more than passing.", "r²SCAN+rVV10": 1.64, "HSE06+rVV10": 1.74, "rev-vdW-DF2": 1.65, "RPBE": 1.89}, {"member": "6%", "note": "In r²SCAN+rVV10 the opening holds the atom 8.7 eV more tightly than the perfect sheet does, so getting away costs more than passing.", "r²SCAN+rVV10": 1.08, "HSE06+rVV10": 1.2, "rev-vdW-DF2": 1.05, "RPBE": 1.23}], "agreement": {"margin": 0.1, "all methods": {"on_each_member's_sign": {"agree": 4, "disagree": 0}, "on_each_pair's_order": {"agree": 6, "disagree": 0}}, "HSE06+rVV10 against r²SCAN+rVV10": {"on_each_member's_sign": {"agree": 4, "disagree": 0}, "on_each_pair's_order": {"agree": 6, "disagree": 0}, "mean_difference": 0.128, "mean_absolute_difference_as_percent_of_the_mean_size": 5.8, "mean_absolute_difference_in_changes_between_members_as_percent_of_their_mean_size": 4.3}, "rev-vdW-DF2 against r²SCAN+rVV10": {"on_each_member's_sign": {"agree": 4, "disagree": 0}, "on_each_pair's_order": {"agree": 6, "disagree": 0}, "mean_difference": -0.005, "mean_absolute_difference_as_percent_of_the_mean_size": 2.1, "mean_absolute_difference_in_changes_between_members_as_percent_of_their_mean_size": 5.6}, "RPBE against r²SCAN+rVV10": {"on_each_member's_sign": {"agree": 4, "disagree": 0}, "on_each_pair's_order": {"agree": 6, "disagree": 0}, "mean_difference": 0.233, "mean_absolute_difference_as_percent_of_the_mean_size": 10.6, "mean_absolute_difference_in_changes_between_members_as_percent_of_their_mean_size": 11.2}}}, {"quantity": "the atom's binding energy in the deepest minimum that was found at the opening with the sheet's atoms in their places, from the free atom (positive where it binds), in eV", "methods_and_checks": ["Plane-wave PAW DFT in our DFT code, on a neutral, free-standing sheet. r²SCAN+rVV10 (in TaS₂ and NbS₂, rev-vdW-DF2) relaxed the minima and paths, which the learned potential PET-MAD-S 1.6 proposed, and the other functionals are single points at its structures. The barriers are unchecked, as we found no measured one for a metal's passage through a known opening. Against related measurements, mostly on supported sheets or bulk crystals, r²SCAN+rVV10 missed two of our marks. Taking a top under the free atom's energy plus 0.3 eV as passable, it gave 4 of 5 reported outcomes (3 of them inferred with DFT's help), but not the only one that was blocked, Au at bilayer silica. For K on graphene it gave a binding 46% (0.46 eV) stronger, and a height just over 7% lower, than those on graphite, against marks of 25% and 7%. It met our marks on 6 bond lengths in graphene's holes (1.2% off on average; 4 are EXAFS fits of N-doped carbon powders) and on adatoms' sites and magnetism (5 of 6 right, but not Co's site). The search can miss a lower path or minimum. A second one, with other random starts and twice the effort, moved 5 of 58 random cases' barriers by over 0.1 eV: one down by 0.4 eV (53%), and four up by 8 to 14%. Another learned potential led DFT to a barrier over 0.1 eV lower in 2 of 27 (by 4 to 5%), and to such a deeper minimum in 1 of 28 (by 7% of its binding). Cells about twice as large moved 10 barriers by 0.05 eV on average (1.5% of their mean, but 45% of the smallest), and their binding energies by up to 7%, though the cases that depend most on the k-mesh weren't among them. In 4 cases VASP, on the same structures, differed by up to 0.02 eV in the barrier (at most 8%) and up to 0.13 eV in the binding energy (29% of that one)."], "members": [{"member": "0%", "r²SCAN+rVV10": 9.35, "HSE06+rVV10": 9.36, "rev-vdW-DF2": 9.47, "RPBE": 8.46}, {"member": "2%", "note": "The program couldn't confirm that the top is a first-order saddle.", "r²SCAN+rVV10": 9.84, "HSE06+rVV10": 9.98, "rev-vdW-DF2": 10.05, "RPBE": 8.99}, {"member": "4%", "r²SCAN+rVV10": 10.23, "HSE06+rVV10": 10.35, "rev-vdW-DF2": 10.53, "RPBE": 9.44}, {"member": "6%", "r²SCAN+rVV10": 10.51, "HSE06+rVV10": 10.59, "rev-vdW-DF2": 10.9, "RPBE": 9.78}], "agreement": {"margin": 0.1, "all methods": {"on_each_member's_sign": {"agree": 4, "disagree": 0}, "on_each_pair's_order": {"agree": 6, "disagree": 0}}, "HSE06+rVV10 against r²SCAN+rVV10": {"on_each_member's_sign": {"agree": 4, "disagree": 0}, "on_each_pair's_order": {"agree": 6, "disagree": 0}, "mean_difference": 0.0875, "mean_absolute_difference_as_percent_of_the_mean_size": 0.9, "mean_absolute_difference_in_changes_between_members_as_percent_of_their_mean_size": 11.1}, "rev-vdW-DF2 against r²SCAN+rVV10": {"on_each_member's_sign": {"agree": 4, "disagree": 0}, "on_each_pair's_order": {"agree": 6, "disagree": 0}, "mean_difference": 0.255, "mean_absolute_difference_as_percent_of_the_mean_size": 2.6, "mean_absolute_difference_in_changes_between_members_as_percent_of_their_mean_size": 23.3}, "RPBE against r²SCAN+rVV10": {"on_each_member's_sign": {"agree": 4, "disagree": 0}, "on_each_pair's_order": {"agree": 6, "disagree": 0}, "mean_difference": -0.815, "mean_absolute_difference_as_percent_of_the_mean_size": 8.2, "mean_absolute_difference_in_changes_between_members_as_percent_of_their_mean_size": 14.0}}}]}